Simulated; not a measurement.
{"formula": "ScMg2Rh5P2", "space_group": "P4/mbm", "property": "Bader charges", "method": {"name": "r²SCAN, with Bader's analysis of the density", "program": "our DFT code", "known_error": "In our tests on over 100 crystals, our DFT code's and VASP's mean charges of an element differed by 0.01 e in the median, and by about 0.3 e at most, in perchlorates, where our DFT code's match a calculation with all the electrons."}, "notes": ["Sites are numbered by element in the order of the structure's list, and are given only where an element's atoms differ by 0.05 e or more.", "A Bader charge is not an oxidation state: in a salt it's usually smaller, and in an alloy it also counts how the atoms share the space.", "Our own script averages the atoms' charges, and gives any maximum of the density on a bond between two like atoms of a non-metal or metalloid to those atoms.", "Electrons between the atoms, as in an electride, count as an atom's unless the density has a maximum there."], "values": {"mean_charges_e": {"Sc": 1.55, "Mg": 1.65, "Rh": -0.86, "P": -0.26}, "charges_of_unlike_sites_e": {"Rh1": -0.58, "Rh2": -0.93}, "mean_basin_volumes_Å3": {"Sc": 10.3, "Mg": 5.7, "Rh": 20.4, "P": 13.5}}, "structure": {"cell": {"a": 9.48, "c": 3.357}, "sites": [["Sc", "2a", 0, 0, 0], ["Mg", "4g", 0.1732, 0.6732, 0], ["Rh", "2c", 0, 0.5, 0.5], ["Rh", "8j", 0.0727, 0.2168, 0.5], ["P", "4g", 0.3733, 0.8733, 0]], "relaxed_in": "r²SCAN", "starting_structure": "a calculated one from the Alexandria database"}, "ground_state": {"method": "r²SCAN", "program": "our DFT code", "energy_above_hull_meV_per_atom": 93, "magnetic_order": "none"}, "run_times": {"this_property": ["Our DFT code, r²SCAN single point with Bader charges (20 atoms, 288 k-points): 26 s on 16 vCPUs (Intel Xeon)."]}}